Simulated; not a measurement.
{"material": "amorphous In₈₃Sn₁₇ oxide", "family": "amorphous oxide semiconductors", "design": {"base": "In", "second": "Sn", "second_percent": 17, "third": null, "third_percent": 0, "fourth": null, "fourth_percent": 0}, "nominal_atomic_percent": {"In": 32.11, "O": 61.32, "Sn": 6.58}, "method": "The learned potential PET-MAD-S 1.6 cooled 6 melts of about 100 atoms (starting temperature 3100 to 3400 K) at 71 to 230 K/ps, with its pressure corrected to DFT's, to 45% of their starting temperature, and then to 300 K in a few ps. r²SCAN+rVV10 then relaxed each glass's atoms and volume at 0 K. Springs kept the hot anions from pairing. So fast a quench leaves more disorder than a real glass has, and the composition may really crystallise or unmix. VASP then calculated the cells in r²SCAN+rVV10 at one k-point, without spin. A cell counts as relaxed if no force is over 0.15 eV/Å. A learned potential proposes how the ions follow a strain or a field, and directions in which it slides are pinned. That can leave one cell's modulus a fifth too high. The moduli are Voigt's averages, an upper bound. Neighbours are counted within 1.32 times the cation's usual distance to its three nearest anions, and their means are over the cations. The mean bond length averages each kind of bond's median. The formation energy is from the elements' crystals and molecules, whose runs had their own cutoff and k-meshes, with no correction. The electrons' responses are plain r²SCAN's. ε∞ is from our DFT code, by perturbation theory on a 3×3×3 mesh, with the cells as VASP had relaxed them. The ions' part of κ is VASP's, with Born charges from a finite field at one k-point. The spectrum is VASP's, of independent electrons on a 3×3×3 mesh, with the empty bands raised by HSE06's shift. Tauc's line is fitted where α is 30,000 to 200,000 per cm, and no gap is given where it ends well below the cells' lowest transitions. The index is at 633 nm, from our DFT code's ε∞, with that spectrum's dispersion.", "check_against_measurements": {"summary": "Against measurements on dense films and bulk glasses of oxides and oxynitrides, this method's mean error, and its root-mean-square error in a change, were: density 1% low and 5% (45 cases); Young's modulus 18% low and 21% (29 cases); index 1% high and 3% (34 cases); dielectric constant κ 3% low and 37% (76 cases); Tauc gap 13% low and 23% (31 cases, and 1 with no value). Over amorphous materials of all sorts, they were 1% high and 2% for 50 bond lengths, and 1% high and 13% for 53 coordination numbers. No formation energy or thermal conductivity was compared. Those cases had ε∞ from VASP's finite field at one k-point, so the index and κ with our DFT code's ε∞ haven't been compared with measurements.", "properties": {"density": {"bar": "met", "least_change_taken_as_resolved": "12%"}, "Young's modulus": {"bar": "missed, with an error in a change of 21% (23% among films), against a bar of 11% and 64% for predicting no change", "least_change_taken_as_resolved": "26%"}, "refractive index": {"bar": "missed, with an error in a change of 4.1% among films, against a bar of 3.5% and 19% for predicting no change", "least_change_taken_as_resolved": "7%"}, "dielectric constant κ": {"bar": "missed, with an error in a change of 37% (45% among films), against a bar of 15% and 90% for predicting no change", "least_change_taken_as_resolved": "57%"}, "mean bond length": {"bar": "missed, with an error in a change of 2.7% among films, against a bar of 2% and 22% for predicting no change", "least_change_taken_as_resolved": "4%"}, "mean coordination number": {"bar": "missed, with an error in a change of 13% (15% among films), against a bar of 10% and 69% for predicting no change", "least_change_taken_as_resolved": "17%"}}}, "caution": "Some of these results are doubtful; see the notes after them.", "density_g_per_cm3": {"mean": 6.872, "standard_error": 0.068, "cells": 5}, "youngs_modulus_gpa": {"mean": 112.876, "standard_error": 5.66, "cells": 5}, "refractive_index": {"mean": 2.205, "standard_error": 0.017, "cells": 3}, "static_dielectric_constant": {"mean": 16.667, "standard_error": 0.538, "cells": 3}, "mean_coordination": {"mean": 5.71, "standard_error": 0.029, "cells": 5}, "mean_bond_length_angstrom": {"mean": 2.145, "standard_error": 0.004, "cells": 5}, "formation_energy_ev_per_atom": {"mean": -1.785, "standard_error": 0.007, "cells": 5}, "reuss_lower_bound_on_youngs_modulus_gpa": 103.214, "neighbours": {"In": {"O": {"number": 5.688, "median_distance_angstrom": 2.162}}, "O": {"In": {"number": 2.974, "median_distance_angstrom": 2.162}, "Sn": {"number": 0.627, "median_distance_angstrom": 2.063}}, "Sn": {"O": {"number": 5.818, "median_distance_angstrom": 2.063}}}, "notes_on_the_results": {"remarks": ["3 of the 6 melts showed Bragg peaks at first, and ended amorphous only when cooled again, faster.", "1 of the 6 melts ended with crystallites or stacked layers, and is left out.", "HSE06's highest filled and lowest empty levels at Γ, which may be a defect's, lie 2.08, 2.04, 2.24 eV apart in the cells. It puts the six levels on each side of the gap 1.06 eV further apart, on average, than r²SCAN does.", "No Tauc gap is given, since the fitted line ends below the cells' lowest transitions.", "The cells' own indices are 2.183, 2.238, 2.192, and those cells' mean density is 6.889 g/cm³."]}, "run_times": ["r²SCAN response to a field in our DFT code, 3 runs (98 to 101 atoms): 30 to 31 s each on one H100."]}